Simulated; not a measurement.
{"series": "Guests in place of Co at the coincidence interface of B20 CoSi(001) with Ta-terminated WC-type TaN(0001)", "what_changes": "the guest", "about": "These values are gathered from the members' own records, and the series may have further members that aren't given here. A pair of members is compared in the methods that have both. The methods disagree on it if two put it in opposite orders, each by more than any stated margin, and it's otherwise too close to tell if one is within that margin. Signs are counted likewise. A percentage is null where the mean size is within the margin. Agreement between methods doesn't show that they're right.", "quantities": [{"quantity": "segregation energy, in eV: the guest's lowest form at the interface less its lowest in the bulk, so negative where it's bound", "methods_and_checks": [{"for": ["Si in place of Co", "P in place of Co", "S in place of Co", "Cl in place of Co"], "about": "r²SCAN relaxations, from a learned potential's search, with the other methods as single points on those structures, scaled to their own lattices. They're at 0 K, with one guest in a small periodic cell. A guest is kept to its named sort of site, in the bulk too, though it may prefer another. In our tests on 6 cases at interfaces, twice the area moved the lowest segregation energy by 0.04 eV on average (8% of the mean size, and at most 0.11 eV), and the change in the work of separation by 0.07 eV on average (8% of the mean size, and at most 0.18 eV). Harder searches on other potentials found a form over 0.05 eV lower, in the bulk or at the interface, in none of 20 random cases, and on the faces in 4 of 20. None of those tests had a compound wire or SiO2. The perfect crystal's energy, from which a segregation energy counts, is corrected to a cell of 432 sites, by r²SCAN's change there, in every method. Too few measurements could be compared to pass or fail our segregation energies at interfaces. Against the only one, a loosely measured enthalpy at Al's interface with Al₂O₃, r²SCAN bound the guest too weakly, by 57% of the measured size."}, {"for": ["Cu in place of Co"], "about": "r²SCAN relaxations, from a learned potential's search, with the other methods as single points on those structures, scaled to their own lattices. They're at 0 K, with one guest in a small periodic cell. A guest is kept to its named sort of site, in the bulk too, though it may prefer another. In our tests on 6 cases at interfaces, twice the area moved the lowest segregation energy by 0.04 eV on average (8% of the mean size, and at most 0.11 eV), and the change in the work of separation by 0.07 eV on average (8% of the mean size, and at most 0.18 eV). Harder searches on other potentials found a form over 0.05 eV lower, in the bulk or at the interface, in none of 20 random cases, and on the faces in 4 of 20. None of those tests had a compound wire or SiO2. Too few measurements could be compared to pass or fail our segregation energies at interfaces. Against the only one, a loosely measured enthalpy at Al's interface with Al₂O₃, r²SCAN bound the guest too weakly, by 57% of the measured size."}], "members": [{"member": "Si in place of Co", "note": "r²SCAN gives CoSi moments here that are probably that functional's error, and which have moved its values at such interfaces by up to about 30%. So the other methods are the better guide. In r²SCAN, at the interface, the cell without the guest is magnetic, which may be an artefact.", "r²SCAN": -1.64, "PBEsol": -1.62, "RPBE": -1.54}, {"member": "P in place of Co", "note": "r²SCAN gives CoSi moments here that are probably that functional's error, and which have moved its values at such interfaces by up to about 30%. So the other methods are the better guide. A form at the interface that relaxed about 0.1 eV lower isn't counted, since in it the guest or a host's atom moved to the other element's site. In r²SCAN, at the interface, the cell without the guest is magnetic, which may be an artefact.", "r²SCAN": -2.91, "PBEsol": -2.84, "RPBE": -2.54}, {"member": "S in place of Co", "note": "r²SCAN gives CoSi moments here that are probably that functional's error, and which have moved its values at such interfaces by up to about 30%. So the other methods are the better guide. In r²SCAN, at the interface, the cell without the guest is magnetic, which may be an artefact.", "r²SCAN": -3.32, "PBEsol": -3.09, "RPBE": -2.9}, {"member": "Cl in place of Co", "note": "r²SCAN gives CoSi moments here that are probably that functional's error, and which have moved its values at such interfaces by up to about 30%. So the other methods are the better guide. In r²SCAN, at the interface, the cell without the guest is magnetic, which may be an artefact.", "r²SCAN": -3.18, "PBEsol": -3.02, "RPBE": -2.81}, {"member": "Cu in place of Co", "note": "r²SCAN gives CoSi moments here that are probably that functional's error, and which have moved its values at such interfaces by up to about 30%. So the other methods are the better guide. In r²SCAN, at the interface, the cell without the guest is magnetic, which may be an artefact.", "r²SCAN": -0.48, "PBEsol": -0.55, "RPBE": -0.58}], "agreement": {"margin": 0.05, "all methods": {"on_each_member's_sign": {"agree": 5, "disagree": 0}, "on_each_pair's_order": {"agree": 10, "disagree": 0}}, "PBEsol against r²SCAN": {"on_each_member's_sign": {"agree": 5, "disagree": 0}, "on_each_pair's_order": {"agree": 10, "disagree": 0}, "mean_difference": 0.082, "mean_absolute_difference_as_percent_of_the_mean_size": 4.8, "mean_absolute_difference_in_changes_between_members_as_percent_of_their_mean_size": 10.2}, "RPBE against r²SCAN": {"on_each_member's_sign": {"agree": 5, "disagree": 0}, "on_each_pair's_order": {"agree": 10, "disagree": 0}, "mean_difference": 0.232, "mean_absolute_difference_as_percent_of_the_mean_size": 11.8, "mean_absolute_difference_in_changes_between_members_as_percent_of_their_mean_size": 18.1}}}, {"quantity": "change in the ideal work of separation, in eV for each guest, when the interface is parted into two free faces, with the guest on the face of the wire", "methods_and_checks": ["r²SCAN relaxations, from a learned potential's search, with the other methods as single points on those structures, scaled to their own lattices. They're at 0 K, with one guest in a small periodic cell. A guest is kept to its named sort of site, in the bulk too, though it may prefer another. In our tests on 6 cases at interfaces, twice the area moved the lowest segregation energy by 0.04 eV on average (8% of the mean size, and at most 0.11 eV), and the change in the work of separation by 0.07 eV on average (8% of the mean size, and at most 0.18 eV). Harder searches on other potentials found a form over 0.05 eV lower, in the bulk or at the interface, in none of 20 random cases, and on the faces in 4 of 20. None of those tests had a compound wire or SiO2. This sort missed its lab check, of the sign of a guest's effect on adhesion. With the guest in the lowest form that counted on either face, r²SCAN (in some cases r²SCAN+rVV10) had the right sign in 12 of 13 cases where it lowers a measured adhesion, and in 6 of 11 where it raises one (3 of 11 before we found values on oxides' faces unsound, and stopped counting them). With the guest kept on the wire's face those were 9 of 13 and 9 of 11. Most of the measurements are loose, and a bare face can be far more reactive than a real one."], "members": [{"member": "Si in place of Co", "note": "r²SCAN gives CoSi moments here that are probably that functional's error, and which have moved its values at such interfaces by up to about 30%. So the other methods are the better guide. In r²SCAN, at the interface, the cell without the guest is magnetic, which may be an artefact. In r²SCAN and RPBE, on the faces, the cell without the guest is magnetic, which may be an artefact. The clean CoSi parts more easily within itself, so this isn't where the joint would break, and its own atoms may also gain by staying on the other face.", "r²SCAN": -0.55, "PBEsol": -0.8, "RPBE": -0.65}, {"member": "S in place of Co", "note": "r²SCAN gives CoSi moments here that are probably that functional's error, and which have moved its values at such interfaces by up to about 30%. So the other methods are the better guide. In r²SCAN, at the interface, the cell without the guest is magnetic, which may be an artefact. A form on the CoSi that relaxed about 0.1 eV lower than the one given there isn't counted, since in it the guest and another defect lie apart. In r²SCAN and RPBE, on the faces, the cell without the guest is magnetic, which may be an artefact. The clean CoSi parts more easily within itself, so this isn't where the joint would break, and its own atoms may also gain by staying on the other face.", "r²SCAN": -2.32, "PBEsol": -1.95, "RPBE": -2.1}, {"member": "Cl in place of Co", "note": "r²SCAN gives CoSi moments here that are probably that functional's error, and which have moved its values at such interfaces by up to about 30%. So the other methods are the better guide. In r²SCAN, at the interface, the cell without the guest is magnetic, which may be an artefact. In r²SCAN and RPBE, on the faces, the cell without the guest is magnetic, which may be an artefact. The clean CoSi parts more easily within itself, so this isn't where the joint would break, and its own atoms may also gain by staying on the other face.", "r²SCAN": -4.66, "PBEsol": -4.15, "RPBE": -4.51}, {"member": "Cu in place of Co", "note": "r²SCAN gives CoSi moments here that are probably that functional's error, and which have moved its values at such interfaces by up to about 30%. So the other methods are the better guide. In r²SCAN, at the interface, the cell without the guest is magnetic, which may be an artefact. In r²SCAN and RPBE, on the faces, the cell without the guest is magnetic, which may be an artefact. The clean CoSi parts more easily within itself, so this isn't where the joint would break, and its own atoms may also gain by staying on the other face.", "r²SCAN": -0.45, "PBEsol": -0.54, "RPBE": -0.45}], "agreement": {"margin": 0.05, "all methods": {"on_each_member's_sign": {"agree": 4, "disagree": 0}, "on_each_pair's_order": {"agree": 6, "disagree": 0}}, "PBEsol against r²SCAN": {"on_each_member's_sign": {"agree": 4, "disagree": 0}, "on_each_pair's_order": {"agree": 6, "disagree": 0}, "mean_difference": 0.135, "mean_absolute_difference_as_percent_of_the_mean_size": 15.3, "mean_absolute_difference_in_changes_between_members_as_percent_of_their_mean_size": 19.0}, "RPBE against r²SCAN": {"on_each_member's_sign": {"agree": 4, "disagree": 0}, "on_each_pair's_order": {"agree": 6, "disagree": 0}, "mean_difference": 0.0675, "mean_absolute_difference_as_percent_of_the_mean_size": 5.9, "mean_absolute_difference_in_changes_between_members_as_percent_of_their_mean_size": 7.7}}}, {"quantity": "change in the ideal work of separation, in eV for each guest, when the interface is parted into two free faces, with the guest on the face of the other material", "methods_and_checks": ["r²SCAN relaxations, from a learned potential's search, with the other methods as single points on those structures, scaled to their own lattices. They're at 0 K, with one guest in a small periodic cell. A guest is kept to its named sort of site, in the bulk too, though it may prefer another. In our tests on 6 cases at interfaces, twice the area moved the lowest segregation energy by 0.04 eV on average (8% of the mean size, and at most 0.11 eV), and the change in the work of separation by 0.07 eV on average (8% of the mean size, and at most 0.18 eV). Harder searches on other potentials found a form over 0.05 eV lower, in the bulk or at the interface, in none of 20 random cases, and on the faces in 4 of 20. None of those tests had a compound wire or SiO2. This sort missed its lab check, of the sign of a guest's effect on adhesion. With the guest in the lowest form that counted on either face, r²SCAN (in some cases r²SCAN+rVV10) had the right sign in 12 of 13 cases where it lowers a measured adhesion, and in 6 of 11 where it raises one (3 of 11 before we found values on oxides' faces unsound, and stopped counting them). With the guest kept on the wire's face those were 9 of 13 and 9 of 11. Most of the measurements are loose, and a bare face can be far more reactive than a real one."], "members": [{"member": "Si in place of Co", "note": "r²SCAN gives CoSi moments here that are probably that functional's error, and which have moved its values at such interfaces by up to about 30%. So the other methods are the better guide. In r²SCAN, at the interface, the cell without the guest is magnetic, which may be an artefact. In r²SCAN and RPBE, on the faces, the cell without the guest is magnetic, which may be an artefact. The clean CoSi parts more easily within itself, so this isn't where the joint would break, and its own atoms may also gain by staying on the other face.", "r²SCAN": -1.05, "PBEsol": -0.98, "RPBE": -1.1}, {"member": "S in place of Co", "note": "r²SCAN gives CoSi moments here that are probably that functional's error, and which have moved its values at such interfaces by up to about 30%. So the other methods are the better guide. In r²SCAN, at the interface, the cell without the guest is magnetic, which may be an artefact. A form on the CoSi that relaxed about 0.1 eV lower than the one given there isn't counted, since in it the guest and another defect lie apart. In r²SCAN and RPBE, on the faces, the cell without the guest is magnetic, which may be an artefact. The clean CoSi parts more easily within itself, so this isn't where the joint would break, and its own atoms may also gain by staying on the other face.", "r²SCAN": -4.73, "PBEsol": -4.45, "RPBE": -4.57}, {"member": "Cl in place of Co", "note": "r²SCAN gives CoSi moments here that are probably that functional's error, and which have moved its values at such interfaces by up to about 30%. So the other methods are the better guide. In r²SCAN, at the interface, the cell without the guest is magnetic, which may be an artefact. In r²SCAN and RPBE, on the faces, the cell without the guest is magnetic, which may be an artefact. The clean CoSi parts more easily within itself, so this isn't where the joint would break, and its own atoms may also gain by staying on the other face.", "r²SCAN": -6.12, "PBEsol": -5.76, "RPBE": -5.81}, {"member": "Cu in place of Co", "note": "r²SCAN gives CoSi moments here that are probably that functional's error, and which have moved its values at such interfaces by up to about 30%. So the other methods are the better guide. In r²SCAN, at the interface, the cell without the guest is magnetic, which may be an artefact. In r²SCAN and RPBE, on the faces, the cell without the guest is magnetic, which may be an artefact. The clean CoSi parts more easily within itself, so this isn't where the joint would break, and its own atoms may also gain by staying on the other face.", "r²SCAN": 0.09, "PBEsol": -0.01, "RPBE": -0.26}], "agreement": {"margin": 0.05, "all methods": {"on_each_member's_sign": {"agree": 3, "disagree": 1}, "on_each_pair's_order": {"agree": 6, "disagree": 0}}, "PBEsol against r²SCAN": {"on_each_member's_sign": {"agree": 3, "disagree": 0, "too_close_to_tell": 1}, "on_each_pair's_order": {"agree": 6, "disagree": 0}, "mean_difference": 0.153, "mean_absolute_difference_as_percent_of_the_mean_size": 6.8, "mean_absolute_difference_in_changes_between_members_as_percent_of_their_mean_size": 7.1}, "RPBE against r²SCAN": {"on_each_member's_sign": {"agree": 3, "disagree": 1}, "on_each_pair's_order": {"agree": 6, "disagree": 0}, "mean_difference": 0.0175, "mean_absolute_difference_as_percent_of_the_mean_size": 7.3, "mean_absolute_difference_in_changes_between_members_as_percent_of_their_mean_size": 9.8}}}]}